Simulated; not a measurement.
{"formula": "Mg5In4Al", "space_group": "P4/mmm", "property": "relaxed structure and formation energy", "method": {"name": "r²SCAN", "program": "dft", "known_error": "On alloys and other crystals with few anions or none in our tests, it missed measured formation enthalpies by 0.05 eV per atom and volumes by 1.5% on average. Its competing phases and elements may have used any of our builds. Put on one zero, their energies agreed within 0.13 meV per atom in nine of ten, but about one magnetic run in fifty ended in another state."}, "notes": ["DFT took every step of the relaxation. No distortion of lower symmetry was looked for, except any that an order of spins or orbitals brings, so the crystal may be unstable against one.", "The hull is built from a list of measured and predicted phases of these elements, in the same method. Most of those were relaxed by a learned potential and then loosely by DFT, which in a few left the potential's cell as it was.", "The states at the Fermi level are averaged over about 0.1 eV.", "A label such as Mg1 counts that element's sites, in the structure's order.", "The formation energy is relative to hcp Mg, tetragonal In and fcc Al.", "Our list of phases has no other structure of this formula, so none was compared."], "caution": "Some of these results are doubtful; see the notes after them.", "values": {"formation_energy_eV_per_atom": -0.06, "energy_above_hull_meV_per_atom": 60, "cohesive_energy_eV_per_atom": 2.23, "band_gap_eV": 0.0, "states_at_fermi_level_per_eV_per_atom": 0.38, "unenhanced_sommerfeld_coefficient_mJ_per_K2_per_mol_of_atoms": 0.9, "density_g_per_cm3": 4.58, "volume_Å3_per_atom": 22.03, "magnetic_order": "none", "dimensions_of_bonding": 3, "is_polar": false, "nearest_neighbours_Å": {"Mg–Al": 2.93, "Mg–In": 3.06}, "neighbours": {"Mg1": "8 In at 3.11 Å and 4 Mg at 3.51 Å", "Mg2": "8 In (4 at 3.09 and 4 at 3.11 Å) and 4 Mg at 3.51 Å", "Mg3": "4 Al at 2.93 Å, 4 In at 3.06 Å and 5 Mg (1 at 3.14 and 4 at 3.51 Å)", "In1": "8 Mg at 3.11 Å and 4 In at 3.51 Å", "In2": "8 Mg (4 at 3.06 and 4 at 3.09 Å), 1 Al at 3.36 Å and 4 In at 3.51 Å", "Al": "8 Mg at 2.93 Å and 2 In at 3.36 Å"}, "shortest_distances_of_other_pairs_Å": {"Al–Al": 3.51}, "lowest_mixture_of_other_formulas": [{"formula": "MgIn", "space_group": "P4/mmm", "share_of_atoms": 0.6, "formation_energy_eV_per_atom": -0.136, "structure_is_from": "the Materials Project"}, {"formula": "Mg2In", "space_group": "P-62m", "share_of_atoms": 0.3, "formation_energy_eV_per_atom": -0.13, "structure_is_from": "the Materials Project"}, {"formula": "Al", "share_of_atoms": 0.1}], "energy_above_that_mixture_meV_per_atom": 60, "lower_form_from_a_second_start": {"space_group": "P4/mmm", "cell": {"a": 3.166, "c": 21.858}, "sites": [["Mg", "1a", 0, 0, 0], ["Mg", "2g", 0, 0, 0.2034], ["Mg", "2g", 0, 0, 0.4085], ["In", "2h", 0.5, 0.5, 0.1016], ["In", "2h", 0.5, 0.5, 0.3052], ["Al", "1d", 0.5, 0.5, 0.5]]}}, "structure": {"cell": {"a": 3.506, "c": 17.916}, "sites": [["Mg", "1a", 0, 0, 0], ["Mg", "2g", 0, 0, 0.2093], ["Mg", "2g", 0, 0, 0.4125], ["In", "2h", 0.5, 0.5, 0.1047], ["In", "2h", 0.5, 0.5, 0.3126], ["Al", "1d", 0.5, 0.5, 0.5]], "relaxed_in": "r²SCAN", "before_relaxation": {"source": "a calculated one from the Alexandria database", "space_group": "P4/mmm", "cell": {"a": 3.524, "c": 18.413}, "sites": [["Mg", "1a", 0, 0, 0], ["Mg", "2g", 0, 0, 0.2067], ["Mg", "2g", 0, 0, 0.4114], ["In", "2h", 0.5, 0.5, 0.1037], ["In", "2h", 0.5, 0.5, 0.31], ["Al", "1d", 0.5, 0.5, 0.5]]}}, "notes_on_the_results": {"notes": ["Started from a learned potential's guess instead, DFT relaxes the crystal into another form, with space group P4/mmm and 21.92 Å³ per atom, which is 39 meV per atom lower, and which the energy above the hull doesn't count.", "Neighbours in that form: Mg1 has 8 In at 3.15 Å and 4 Mg at 3.17 Å [cuboctahedron]. Mg2 has 8 In at 3.16 Å and 4 Mg at 3.17 Å [cuboctahedron]. Mg3 has 4 Al at 3.00 Å, 4 Mg at 3.17 Å and 4 In at 3.18 Å [cuboctahedron]. In1 has 8 Mg (4 at 3.15 and 4 at 3.16 Å) and 4 In at 3.17 Å [cuboctahedron]. In2 has 8 Mg (4 at 3.16 and 4 at 3.18 Å) and 4 In at 3.17 Å [cuboctahedron]. Al has 8 Mg at 3.00 Å and 4 Al at 3.17 Å [cuboctahedron].", "The other values and the later notes are of the crystal, and not of that form.", "No moments survive from a start with parallel spins."]}, "run_times": {"relaxation_and_ground_state": ["The learned potential PET-MAD, first guess at the structure, which DFT may not use (10 atoms): 13 s on 4 vCPUs (AMD EPYC).", "r²SCAN single point, 8 runs (10 atoms): from 8 s (144 k-points, light settings) to 17 s (144 k-points, spin-polarised, light settings) on 4 vCPUs (AMD EPYC), summing to 1.8 min.", "r²SCAN relaxation, 2 runs (10 atoms): 9 s (196 k-points, 4 steps) and 12 s (484 k-points, 5 steps) on 16 vCPUs (AMD EPYC).", "r²SCAN relaxation, 2 runs (10 atoms): 14 s (64 k-points, 5 steps) and 31 s (162 k-points, 7 steps) on 4 vCPUs (AMD EPYC).", "r²SCAN single point with band energies (10 atoms, 256 k-points, bands at 130 k-points): 9 s on 16 vCPUs (AMD EPYC).", "Together these used 19 vCPU-minutes."]}}